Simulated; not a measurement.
{"material": "A free film of monoclinic (P2₁/c) Hf0.5Zr0.5O2 with (100) faces, 6 layers of cations thick, at its crystal's own lattice, with 1 × (H2O taken up) on each face of the cell", "series": ["A free film of Hf0.5Zr0.5O2 with faces that come from the fluorite cube's {100}, 6 layers of cations thick, at its crystal's own lattice, with 1 × (H2O taken up) on each face of the cell. What changes is the phase and its face.", "A free film of monoclinic (P2₁/c) Hf0.5Zr0.5O2 with (100) faces, 6 layers of cations thick, at its crystal's own lattice, with both faces ended alike. What changes is the ending.", "A free film of a compound in the phase monoclinic (P2₁/c) with (100) faces, 6 layers of cations thick, at its crystal's own lattice, with 1 × (H2O taken up) on each face of the cell. What changes is the compound.", "A free film of monoclinic (P2₁/c) Hf0.5Zr0.5O2 with (100) faces, 6 layers of cations thick, at its crystal's own lattice, with n × (H2O taken up) on each face of the cell. What changes is the number n."], "method": "Plane-wave PAW DFT in VASP 6.6.1, with static nuclei and a 600 eV cutoff, on a neutral periodic film of Hf6Zr6O26H4 with 14 Å of vacuum and a dipole correction. It was cut from the crystal's r²SCAN+rVV10 structure (indexed on a cell of 5.107, 5.209 and 5.268 Å at 90.0°, 99.2° and 90.0°), with a face of 5.209 × 5.268 Å at 90.0°. Hf and Zr fill alternate planes, which cross the film. Energies are on a 2×2 k-mesh that is shifted off Γ. Levels are on a 2×2 one with Γ, which can miss a band's edge, and so are HSE06's energies, as differences from r²SCAN+rVV10's. One-shot HSE06 is HSE06's energy and levels on r²SCAN+rVV10's orbitals, without self-consistency. There is no vibrational energy, substrate or electrode. The learned potential PET-MAD, with an electrostatic term of ours, relaxed 453 arrangements of a face on 1 cut of the crystal, with the inside held, and then 48 whole films. It also relaxed 9 starts made from the forms that like films take at another thickness or strain, in a smaller cell or in a like compound, or from its own with Hf and Zr exchanged. With steps from PET-MAD, r²SCAN+rVV10 relaxed 3 structures, and this is the lowest that keeps the phase. The others ended +0.08 and +0.09 eV from it. No larger cell was searched, and no other phase unless this film or a like one fell into it. Every atom was free, with no symmetry. The other functionals' values are single points on that structure and on its crystal's. By our own marks, a film keeps its phase if at most a twentieth of its middle layers' bonds break, as few are new, and as vectors they lie within 0.42 Å of the crystal's on average. A bond that moves by over 1.2 Å counts as broken.", "known_errors": ["r²SCAN+rVV10's adsorption energies of water, with no vibrations, against 10 heats measured on oxides' powders: 39% off on average (our mark is 25%), and 10 are too large in size; the changes between them are 59% off (mark 50%), and 26 of 33 go the right way. This missed our marks.", "r²SCAN+rVV10's adsorption energies of water and ammonia, with no vibrations, against 6 from thermal desorption off single faces of TiO2 and MgO: 24% off on average (our mark is 25%), and 5 are too large in size; the changes between them are 40% off (mark 50%), and 6 of 6 go the right way. This met our marks.", "r²SCAN+rVV10's surface energies with water, against 7 measured on powders: 62% off on average (our mark is 25%), and 0 are too large in size; the changes between them are 92% off (mark 50%), and 13 of 17 go the right way. This missed our marks.", "The crystals' ionisation energies in HSE06, one-shot or self-consistent, against 9 from photoemission on oxides and GaN: 7% off on average (our mark is 10%), and 3 are too large in size; the changes between them are 71% off (mark 50%), and 24 of 27 go the right way. This missed our marks.", "A search with twice the effort, from another seed, found a lower form, by over 0.02 J/m², in 3 of 34 films with an ending or moved ions that keep their phase. The largest gain was 0.09 J/m², or 8% of their mean surface energy.", "The records give the forms so found, but a film with no such start may have missed as much.", "With hydrogen on the faces, the levels depend on which of several nearly tied arrangements is lowest. In 33 of our first 94 watered films with several forms, those within 0.1 eV of each other differed by over 0.5 eV in the vacuum's step, and by up to 1.9 eV, or 30% of an ionisation energy.", "In PBEsol, Quantum ESPRESSO's energies for each area differ from VASP's by 1.1% on average, in 82 of our bare films.", "On average over the 306 of our bare Hf0.5Zr0.5O2 films that had both, one-shot HSE06 differs from self-consistent HSE06 by 0.2% in the energy for each area, +0.05 eV (+0.6%) in the ionisation energy and +0.13 eV (+2.4%) in the gap."], "thickness_at_the_crystal's_density_nm": 1.51, "r²SCAN+rVV10_phase": "Of the 40 bonds that its middle has as cut, it has broken 0, and it has made 0 new. As vectors they lie 0.02 Å from the crystal's. The coordination there is 6.8. So it keeps its phase.", "energies": {"about": "The film's energy over that of its crystal and the gases, for the area of its two faces, so it's their mean. The cell takes up 2 H2O, as free molecules at 0 K.", "surface_energy_J_per_m2": {"r²SCAN+rVV10": 0.909, "r²SCAN": 0.763, "PBEsol": 0.669, "LDA": 0.663, "one-shot HSE06": 0.736, "HSE06": 0.731, "spread_as_percent_of_the_main_value": 27}, "the_compound's_usual_phase": "monoclinic (P2₁/c)", "the_film's_energy_over_that_phase's_crystal_and_the_gases_meV_per_cation": {"r²SCAN+rVV10": 259.6, "r²SCAN": 217.9, "PBEsol": 190.9, "LDA": 189.2, "one-shot HSE06": 210.1, "HSE06": 208.7}, "coverage": "3.64 × (H2O taken up) per nm²", "energy_of_the_change_from_the_bare_film_eV": {"for": "each (H2O taken up)", "r²SCAN+rVV10": -1.978, "r²SCAN": -1.837, "PBEsol": -1.76, "LDA": -2.149, "one-shot HSE06": -1.682, "HSE06": -1.684, "methods_agree_on_the_sign": "yes"}}, "r²SCAN+rVV10_stress": {"about": "The film's stress beyond its crystal's, as the mean of its two faces. It's positive where a face would shrink, and x is along the cell's first axis."}, "levels_eV": {"the_top's_vacuum_over_the_bottom's": {"r²SCAN+rVV10": 0.01, "PBEsol": 0.01, "LDA": 0.01, "HSE06": -0.01}, "about_the_edges": "Against the vacuum beside each face. The film's own edges are its last filled and first empty levels, wherever in the film they lie. The crystal's edges are those of the bulk, placed by the mean potential at the middle layers' cations, so they leave out surface states and confinement.", "the_film's_own_edges": {"r²SCAN+rVV10": {"top": {"ionisation_energy": 6.95, "electron_affinity": 2.56}, "bottom": {"ionisation_energy": 6.94, "electron_affinity": 2.55}, "gap": 4.39}, "one-shot HSE06": {"top": {"ionisation_energy": 7.69, "electron_affinity": 2.1}, "bottom": {"ionisation_energy": 7.68, "electron_affinity": 2.09}, "gap": 5.58}, "HSE06": {"top": {"ionisation_energy": 7.71, "electron_affinity": 2.23}, "bottom": {"ionisation_energy": 7.72, "electron_affinity": 2.23}, "gap": 5.49}}, "the_crystal's_edges": {"r²SCAN+rVV10": {"top": {"ionisation_energy": 6.91, "electron_affinity": 2.65}, "bottom": {"ionisation_energy": 6.9, "electron_affinity": 2.64}, "gap": 4.27}, "one-shot HSE06": {"top": {"ionisation_energy": 7.65, "electron_affinity": 2.2}, "bottom": {"ionisation_energy": 7.64, "electron_affinity": 2.19}, "gap": 5.45}, "HSE06": {"top": {"ionisation_energy": 7.67, "electron_affinity": 2.32}, "bottom": {"ionisation_energy": 7.68, "electron_affinity": 2.33}, "gap": 5.35}}, "change_in_the_crystal's_ionisation_energy_from_the_bare_film_as_the_faces'_mean": {"HSE06": -0.89, "methods_agree_on_the_sign": "yes"}}, "r²SCAN+rVV10_structure": {"about": "Coordinations are Hoppe's effective ones, with their weighted bond lengths. An anion's charge is Bader's, with its hydrogens'. A face's anions are those down to 1.2 Å under its outer layer of cations.", "space_group_within_0.05_A": "P1", "its_cut_leaves_two_like_faces": true, "the_crystal": {"coordination": 6.7, "bond_A": 2.134, "bader_charge_e": 2.66, "anions": ["4 O on 3 cations at 2.09 Å, -1.31 e", "4 O on 4 cations at 2.20 Å, -1.36 e"]}, "layers_of_cations_from_the_top": {"coordination": [6.0, 6.7, 6.8, 6.8, 6.7, 5.9], "bond_A": [2.113, 2.133, 2.134, 2.134, 2.132, 2.109], "bader_charge_e": [2.63, 2.66, 2.66, 2.66, 2.66, 2.63]}, "spacings_between_them_A": [2.255, 2.793, 2.246, 2.794, 2.255], "their_changes_from_the_crystal's_percent": [0.2, 0.1, -0.2, 0.1, 0.2], "each_face's_anions_and_any_foreign_ones_inside": {"top": ["1 O on 2 cations at 1.98 Å, -1.22 e", "2 O on 4 cations at 2.21 Å, -1.37 e", "1 OH on 1 cation at 2.03 Å, -0.66 e", "1 OH on 2 cations at 2.11 Å, -0.66 e"], "bottom": ["1 O on 2 cations at 1.97 Å, -1.22 e", "2 O on 4 cations at 2.22 Å, -1.37 e", "1 OH on 1 cation at 2.04 Å, -0.66 e", "1 OH on 2 cations at 2.11 Å, -0.66 e"]}, "cell_A": [[5.209, 0.0, 0.0], [0.0, 5.268, 0.0], [0.0, 0.0, 31.4]], "fractional_positions": {"H": "0.3535 0.2890 0.7768; 0.0010 0.1473 0.7439; 0.9853 0.1599 0.2572; 0.6459 0.0027 0.2232", "O": "0.2980 0.2198 0.7500; 0.8470 0.0619 0.7311; 0.7057 0.5560 0.7302; 0.2436 0.5014 0.6710; 0.2590 0.0049 0.6700; 0.7386 0.9799 0.6536; 0.7557 0.4789 0.6506; 0.1473 0.8933 0.5935; 0.3336 0.3952 0.5926; 0.8349 0.2441 0.5697; 0.6476 0.7463 0.5685; 0.2554 0.1605 0.5096; 0.2380 0.6568 0.5092; 0.7556 0.6349 0.4924; 0.7380 0.1395 0.4923; 0.1505 0.0526 0.4328; 0.3388 0.5475 0.4324; 0.8393 0.4044 0.4089; 0.6529 0.8990 0.4084; 0.2368 0.8115 0.3515; 0.2576 0.3177 0.3482; 0.7374 0.2985 0.3317; 0.7476 0.7923 0.3303; 0.2695 0.7498 0.2710; 0.1367 0.2470 0.2704; 0.6921 0.0781 0.2500", "Hf": "0.5475 0.2553 0.7006; 0.0424 0.2327 0.6258; 0.5384 0.4044 0.5367; 0.0391 0.3913 0.4653; 0.5391 0.5596 0.3762; 0.0454 0.5566 0.3094", "Zr": "0.9448 0.7380 0.6942; 0.4529 0.7373 0.6254; 0.9530 0.9043 0.5365; 0.4533 0.8916 0.4649; 0.9486 0.0632 0.3760; 0.4398 0.0397 0.2992"}}, "run_times": ["a crystal's r²SCAN+rVV10 relaxation in VASP, with steps from PET-MAD (12 atoms): 255 s on 16 vCPUs (AMD EPYC).", "a search of the faces with the learned potential PET-MAD, 5 runs (36 to 42 atoms): 131 to 217 s each on 16 vCPUs (AMD EPYC, Intel Xeon).", "a film's r²SCAN+rVV10 relaxation in VASP, with steps from PET-MAD, 6 runs (36 to 42 atoms): 411 to 761 s each on 16 vCPUs (AMD EPYC, Intel Xeon).", "relaxations with the learned potential PET-MAD, 4 runs (36 to 42 atoms): 20 to 45 s each on 8 vCPUs (AMD EPYC).", "a film's single points in VASP, in r²SCAN+rVV10, r²SCAN, PBEsol and the LDA, with Bader's charges by critic2, 2 runs (36 to 42 atoms): 462 to 736 s each on 16 vCPUs (AMD EPYC, Intel Xeon).", "a film's one-shot HSE06 single point in VASP, after one in r²SCAN+rVV10, 2 runs (36 to 42 atoms): 462 to 563 s each on 16 vCPUs (AMD EPYC, Intel Xeon).", "a film's HSE06 single point in VASP, after one in r²SCAN+rVV10, 2 runs (36 to 42 atoms): 2,430 to 2,453 s each on 32 vCPUs (AMD EPYC).", "a crystal's single points in VASP, in r²SCAN+rVV10, r²SCAN, PBEsol and the LDA, with Bader's charges by critic2 (12 atoms): 189 s on 8 vCPUs (AMD EPYC).", "a crystal's one-shot HSE06 single point in VASP, after one in r²SCAN+rVV10, 2 runs (12 atoms): 116 to 210 s each on 8 vCPUs (AMD EPYC).", "a crystal's HSE06 single point in VASP, after one in r²SCAN+rVV10 (12 atoms): 523 s on 16 vCPUs (Intel Xeon).", "a crystal's single points in VASP, in r²SCAN+rVV10, r²SCAN, PBEsol and the LDA, with Bader's charges by critic2 (12 atoms): 322 s on 16 vCPUs (AMD EPYC).", "a crystal's HSE06 single point in VASP, after one in r²SCAN+rVV10 (12 atoms): 929 s on 32 vCPUs (AMD EPYC).", "a molecule's r²SCAN+rVV10 relaxation in VASP, and its single points in the other functionals (3 atoms): 457 s on 16 vCPUs (AMD EPYC)."]}